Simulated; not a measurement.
{"formula": "C18H26K2N2O4S4", "space_group": "P-1", "property": "effective masses", "method": {"name": "r²SCAN+rVV10 without spin–orbit coupling or phonons, as the bare bands' conductivity masses, averaged over each edge's carriers at 300 K", "program": "The DFT code and BoltzTraP2 26.3.1"}, "notes": ["A carrier's mass is the harmonic mean over directions.", "The distance to the next band is the least at one k-point, among the states within 0.1 eV of the edge.", "A density-of-states mass gives the effective density of states at 300 K, and can lie under the conductivity mass where a band isn't parabolic.", "Values are capped at 50 mₑ. A heavier mass is only rough, and the interpolation's noise can make it far too light.", "Coordinates of k are in the reciprocal axes of the conventional cell.", "The remaining notes are on the crystal's structure and ground state.", "The gap in r²SCAN+rVV10 is typically 20 to 30% too narrow, by our tests."], "caution": "Some of these results are doubtful; see the notes after them.", "structure": {"cell": {"a": 6.333, "b": 7.98, "c": 12.025, "alpha": 102.23, "beta": 102.98, "gamma": 92.35}, "sites": [["K", "2i", 0.0852, 0.1778, 0.4068], ["C", "2i", 0.0129, 0.1233, 0.8259], ["C", "2i", 0.0903, 0.7952, 0.8654], ["C", "2i", 0.1142, 0.1442, 0.1378], ["C", "2i", 0.124, 0.6182, 0.888], ["C", "2i", 0.1526, 0.9812, 0.1567], ["C", "2i", 0.2163, 0.063, 0.828], ["C", "2i", 0.2553, 0.9005, 0.8483], ["C", "2i", 0.3383, 0.4711, 0.7554], ["C", "2i", 0.4951, 0.4282, 0.0326], ["O", "2i", 0.2807, 0.0052, 0.5639], ["O", "2i", 0.4746, 0.7033, 0.5418], ["N", "2i", 0.3237, 0.5493, 0.8649], ["H", "2i", 0.0164, 0.4699, 0.1646], ["H", "2i", 0.0187, 0.7516, 0.1923], ["H", "2i", 0.1306, 0.6232, 0.9806], ["H", "2i", 0.2442, 0.2269, 0.1266], ["H", "2i", 0.3119, 0.9348, 0.1595], ["H", "2i", 0.343, 0.1418, 0.8104], ["H", "2i", 0.3758, 0.1012, 0.6178], ["H", "2i", 0.3669, 0.9054, 0.5585], ["H", "2i", 0.343, 0.4258, 0.0604], ["H", "2i", 0.4131, 0.853, 0.8474], ["H", "2i", 0.3861, 0.621, 0.5658], ["H", "2i", 0.4519, 0.6622, 0.4564], ["H", "2i", 0.4968, 0.6952, 0.0256], ["S", "2i", 0.1248, 0.4709, 0.6393], ["S", "2i", 0.4293, 0.624, 0.2627]], "relaxed_in": "r²SCAN+rVV10", "starting_structure": "a measured one from the Crystallography Open Database"}, "values": {"electron_mass_mₑ": 4.3, "electron_masses_by_direction_mₑ": {"at 8° from [101]": 1.9, "at 20° from [1−1−1]": 9.3, "at 13° from [110]": 19}, "electron_mass_within_layers_mₑ": 3.4, "electron_density_of_states_mass_mₑ": 5.9, "effective_density_of_conduction_states_at_300_K_per_cm3": 3.6e+20, "conduction_bottom_at": "zone-boundary point k = (0.5, 0, −0.5)", "distance_to_the_next_conduction_band_eV": 0.04, "hole_mass_mₑ": 15, "hole_masses_by_direction_mₑ": {"at 3° from a": 5.5, "at 10° from c": "over 50", "normal to the ac plane": "over 50"}, "hole_mass_within_layers_mₑ": "over 50", "hole_density_of_states_mass_mₑ": 10, "effective_density_of_valence_states_at_300_K_per_cm3": 8.5e+20, "valence_top_at": "zone-boundary point k = (0.5, 0.5, −0.5)", "distance_to_the_next_valence_band_eV": 0.09}, "ground_state": {"method": "r²SCAN+rVV10", "program": "dft", "energy_above_hull_meV_per_atom": 121, "magnetic_order": "none"}, "notes_on_the_results": {"notes": ["The valence band comes within 0.02 eV of its top at the zone-boundary point k = (0.5, 0, −0.5) too.", "Holes, whose edge lies at the zone-boundary point k = (0.5, 0.5, −0.5): 5.46 mₑ at 3° from a, 82 at 10° from c and 180 normal to the ac plane, with a harmonic mean of 14.9. Within the layers the mass runs from 31.1 mₑ at 20° from the normal to the ab plane to 180 at 3° from the normal to the ac plane, with a harmonic mean of 53, or 38.3 with the heavier counted as 50. Their band comes within 0.02 eV of that edge at the zone-boundary point k = (0.5, 0, −0.5), where the gap counts as direct. Their density-of-states mass, with all bands and valleys, is 10.5 mₑ. At the edge's own wavevector, the next band lies 0.11 eV lower. Among the states within 0.1 eV of the edge, that vertical distance falls to about 0.09 eV."], "on_the_method": {"known_error": "We have no test on bands as narrow as its electrons' and holes', whose masses depend strongly on the functional, and whose real carriers often hop as small polarons."}}, "run_times": {"this_property": ["r²SCAN+rVV10 single point with band energies, 5 runs (56 atoms, 20 k-points): from 29 s (bands at 100 k-points) to 77 s (bands at 320 k-points) on 16 vCPUs (AMD EPYC), summing to 4.0 min.", "BoltzTraP2, band interpolation and Boltzmann transport (56 atoms, 7 bands, 413 irreducible k-points): 4 s on 4 vCPUs (AMD EPYC).", "Together these used 64 vCPU-minutes."]}}